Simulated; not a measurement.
{"formula": "Hf2Bi", "space_group": "I4/mmm", "property": "relaxed structure and formation energy", "method": {"name": "r²SCAN", "program": "dft", "known_error": "On compounds other than oxides and halides in our tests, it missed measured formation enthalpies by 0.06 eV per atom and volumes by 1.6% on average. Its competing phases and elements may have used any of our builds. Put on one zero, their energies agreed within 0.13 meV per atom in nine of ten, but about one magnetic run in fifty ended in another state."}, "notes": ["A learned potential took the relaxation's first steps, and DFT finished it. No distortion of lower symmetry was looked for, except any that an order of spins or orbitals brings, so the crystal may be unstable against one.", "In our tests the cohesive energies of 22 transition metals missed by 0.4 eV per atom on average, and a compound carries its elements' errors in proportion.", "Without spin–orbit coupling, which lowers free atoms of Tl, Pb, Bi and Po, the cohesive energy is too high.", "The states at the Fermi level are averaged over about 0.1 eV.", "The formation energy is relative to hcp Hf and rhombohedral Bi."], "values": {"formation_energy_eV_per_atom": -0.171, "energy_above_hull_meV_per_atom": 41, "cohesive_energy_eV_per_atom": 5.17, "band_gap_eV": 0.0, "states_at_fermi_level_per_eV_per_atom": 0.62, "unenhanced_sommerfeld_coefficient_mJ_per_K2_per_mol_of_atoms": 1.46, "density_g_per_cm3": 13.73, "volume_Å3_per_atom": 22.82, "magnetic_order": "antiferromagnetic", "kind_of_order_is_decided_in_this_method": true, "net_moment_μB_per_formula_unit": 0.0, "formation_energy_with_spin_orbit_eV_per_atom": -0.141, "band_gap_with_spin_orbit_eV": 0.0, "states_at_fermi_level_with_spin_orbit_per_eV_per_atom": 0.64, "dimensions_of_bonding": 3, "is_polar": false, "nearest_neighbours_Å": {"Hf–Bi": 3.1}, "neighbours": {"Hf": "5 Bi (4 at 3.10 and 1 at 3.26 Å) and 9 Hf (4 at 3.13, 1 at 3.20 and 4 at 3.75 Å)", "Bi": "10 Hf (8 at 3.10 and 2 at 3.26 Å)"}, "shortest_distances_of_other_pairs_Å": {"Bi–Bi": 3.75}, "lowest_mixture_of_other_formulas": [{"formula": "Hf3Bi", "space_group": "I-4", "share_of_atoms": 0.667, "formation_energy_eV_per_atom": -0.153, "structure_is_by_analogy": true}, {"formula": "HfBi", "space_group": "Cmcm", "share_of_atoms": 0.333, "formation_energy_eV_per_atom": -0.25, "structure_is_from": "the Materials Project"}], "energy_above_that_mixture_meV_per_atom": 14}, "structure": {"cell": {"a": 3.753, "c": 9.719}, "sites": [["Hf", "4e", 0, 0, 0.3352], ["Bi", "2a", 0, 0, 0]], "relaxed_in": "r²SCAN", "before_relaxation": {"source": "a calculated one from the Open Quantum Materials Database", "space_group": "I4/mmm", "cell": {"a": 3.755, "c": 9.795}, "sites": [["Hf", "4e", 0, 0, 0.334], ["Bi", "2a", 0, 0, 0]]}}, "notes_on_the_results": {"notes": ["The values with spin–orbit coupling rest on a further run, with no atom moved and the spins started along c. All the others leave it out. In our tests on four compounds of Pb, formation energies lay 0.12 eV per atom below measured enthalpies on average without the coupling, and 0.03 below with it. The coupling's change in the states at the Fermi level is only rough, above all near a band's edge, since its tetrahedra aren't corrected for the bands' curvature.", "The hull is built from a list of measured and predicted phases of these elements, in the same method. Most of those were relaxed by a learned potential and then loosely by DFT, which in a few left the potential's cell as it was. Unlike the crystal, the competing phases and elements weren't searched for opposed orders of spins that no one atom holds, which could lower some of them.", "The crystal lies 41 meV per atom above another structure of this formula, one from the Materials Project in space group C2/m. That structure has a formation energy of −0.212 eV per atom and 23.5 Å³ per atom, and is listed with 6 atoms in its primitive cell. On its own mesh of k-points, that structure's gap is zero in r²SCAN.", "Each spin is spread over several atoms or lies between them. The spin density's absolute value adds up to 0.46 μB per formula unit, and the moments within atomic spheres, without their signs, to 0.29. The state that counts as parallel spins has a net moment of 0.39 μB per formula unit. DFT often gives a metal weak moments that the real one lacks, so this one's may not be real."]}, "run_times": {"relaxation_and_ground_state": ["The learned potential PET-MAD, first guess at the structure, which DFT may not use (3 atoms): 12 s on 4 vCPUs (AMD EPYC).", "r²SCAN single point, 9 runs: from 5 s (3 atoms, 512 k-points, light settings) to 28 s (6 atoms, 256 k-points, spin-polarised, light settings) on 4 vCPUs (Intel Xeon), summing to 2.3 min.", "r²SCAN relaxation (3 atoms, 576 k-points, spin-polarised, 5 steps): 43 s on 4 vCPUs (Intel Xeon).", "r²SCAN relaxation, 2 runs (3 atoms, 3,087 k-points): 7 s (5 steps) and 13 s (spin-polarised, 4 steps) on 16 vCPUs (AMD EPYC).", "r²SCAN single point, 10 runs (spin-polarised): from 8 s (3 atoms, 200 k-points, light settings) to 9.1 min (6 atoms, 3,888 k-points) on 4 vCPUs (Intel Xeon), summing to 14 min.", "r²SCAN single point with band energies (6 atoms, 1,600 k-points, bands at 164 k-points, spin-polarised): 82 s on 4 vCPUs (Intel Xeon).", "r²SCAN single point with density of states (6 atoms, 128 k-points, 1,024-point k-mesh for the density of states, spin-polarised): 39 s on 4 vCPUs (Intel Xeon).", "r²SCAN+SOC single point with density of states (6 atoms, 128 k-points, 1,024-point k-mesh for the density of states): 8.6 min on 4 vCPUs (Intel Xeon).", "Together these used 1.9 vCPU-hours."]}}